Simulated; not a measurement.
{"formula": "Sr5SnTe6", "space_group": "C2/m", "property": "electric field gradients and quadrupole couplings", "method": {"name": "r²SCAN+rVV10", "program": "dft", "known_error": "In our tests on 74 crystals, 83 quadrupole couplings of various elements lay typically 10% from the measured ones, and within 25% four times in five, though small ones can be far off."}, "notes": ["The gradients are for atoms at rest. Vzz is the tensor's principal value of largest size. A coupling is the size of eQVzz/h, for the isotope's tabulated quadrupole moment Q (Stone, IAEA, INDC(NDS)-0833, 2021). A site's number counts its element's sites in the structure's order.", "Spin–orbit coupling is left out, which can move the gradients at and beside Sn and Te. In our tests it moved some heavy elements' by next to nothing, and Bi's in Bi₂Se₃ by over half.", "The remaining notes are on the crystal's structure and ground state.", "The gap in r²SCAN+rVV10 is typically 20 to 30% too narrow, by our tests."], "values": {"sites": {"Sr1": {"Vzz_1e21_V_per_m2": 1.55, "asymmetry": 0.36, "Vzz_axis": "towards a neighbouring Te", "isotope": "87Sr", "quadrupole_coupling_size_MHz": 11.4, "highest_NQR_line_MHz": 1.88}, "Sr2": {"Vzz_1e21_V_per_m2": -0.8, "asymmetry": 0.07, "Vzz_axis": "towards a neighbouring Te", "isotope": "87Sr", "quadrupole_coupling_size_MHz": 5.91, "highest_NQR_line_MHz": 0.985}, "Sr3": {"Vzz_1e21_V_per_m2": 0.25, "asymmetry": 0.14, "Vzz_axis": "at 52° to its shortest bond (to Te)", "isotope": "87Sr", "quadrupole_coupling_size_MHz": 1.83, "highest_NQR_line_MHz": 0.305}, "Sn": {"Vzz_1e21_V_per_m2": -0.192, "asymmetry": 0.24}, "Te1": {"Vzz_1e21_V_per_m2": 13.2, "asymmetry": 0.07}, "Te2": {"Vzz_1e21_V_per_m2": 13.1, "asymmetry": 0.03}}}, "structure": {"cell": {"a": 8.113, "b": 14.05, "c": 8.114, "beta": 109.47}, "sites": [["Sr", "2a", 0, 0, 0], ["Sr", "4g", 0, 0.333, 0], ["Sr", "4h", 0, 0.1665, 0.5], ["Sn", "2d", 0, 0.5, 0.5], ["Te", "4i", 0.2551, 0, 0.7461], ["Te", "8j", 0.2456, 0.3364, 0.7462]], "relaxed_in": "r²SCAN+rVV10", "starting_structure": "a calculated one from the Alexandria database"}, "ground_state": {"method": "r²SCAN+rVV10", "program": "dft", "energy_above_hull_meV_per_atom": 24, "magnetic_order": "none"}, "run_times": {"this_property": ["r²SCAN+rVV10 single point with electric field gradients (12 atoms, 96 k-points): 16 s on 16 vCPUs (AMD EPYC)."]}}